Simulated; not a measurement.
{"material": "amorphous Zr₀.₉Si₀.₁O₂ on monolayer MoS₂", "family": "amorphous insulators on monolayer channels", "design": {"channel": "MoS2", "host": "Zr", "guest": "Si", "share": 0.1, "nitrogen": 0}, "what": "one periodic stack of amorphous Zr₀.₉Si₀.₁O₂ and monolayer MoS₂, with two interfaces", "formula": "Mo12Zr33H8O78S24Si4", "method": "A stack is periodic, with one perfect trigonal prismatic sheet of 12 formula units between the two faces of a film of the insulator. The film was melted and quenched alone by the learned potential PET-MAD, with every mass set to 25 u, and four hydrogens on each face, which extra anions balance (two H₂O in an oxide). Restraints kept it within 21 Å, the anions apart, and each hydrogen on an anion near its face. That potential, with D3's dispersion, laid the sheet on the film and set the stack's height. Then r²SCAN+rVV10 relaxed its atoms for up to about eight steps at Γ, and r²SCAN at one other k-point lined up the sheet and the film's middle by the potentials at their atoms. The insulator's edges are medians over 6 cells of the glass alone, which PET-MAD quenched and r²SCAN relaxed. They are from PBE0 with 1/ε∞ of exact exchange, in one snapshot of PET-MAD's zero-point and 300 K vibrations. The sheet is cut from the 2H crystal, as r²SCAN+rVV10 relaxes that. Its edges are the free sheet's in HSE06, each moved as spin–orbit coupling moves r²SCAN's. The code is our DFT code, but for the crystal, the spin–orbit shifts and the glass's ε∞, which are VASP's.", "check_against_measurements": {"summary": "This method failed its check, against 20 barriers for holes by photoemission on MoS₂ and WS₂ of one or more layers. A change of insulator was 1.31 eV off (root mean square), where 0.5 was allowed and predicting no change gives 1.28. The values were 1.0 eV off, and the worst, one each of TiO₂ and ZnO, 2.5 eV. Three changes of channel on silica were 0.95 eV off, against 0.57. Six conduction edges by internal photoemission were from 0.4 eV too low to 1.4 eV too high. These figures are from before hydrogen was tethered to the anions in the melt. The channel's gap, which the barrier for electrons subtracts, is unchecked, as are the density, the permittivity and the bonds.", "properties": {}}, "caveats": ["The barriers rest on the dipoles of the film's faces, which the potential and the assumed amount of hydrogen set, and the standard errors leave that out. The potential feels no long-range field, and nothing keeps a film unpolarised. So a stack's barriers are for the film's middle, between faces whose own can differ by 2 eV. An insulator that is grown on a sheet may meet it quite differently, and its screening of the sheet's gap isn't included.", "A stack has a gap if r²SCAN gives it over 0.3 eV at its one k-point. The others are averaged in, and the mean is unsound if they are the majority.", "By our own rule, a cell is partly crystallised if its cations' strongest Bragg peak is over half a perfect crystal's. Glassy ones have 0.15 to 0.4 of it, and some lie between.", "The hybrid's gaps of these glasses can miss those of real films by about 2 eV either way. Silica's is 9.9 eV against a measured 8.9 (Afanas'ev and Stesmans, 2000).", "The quick quench leaves defects in some films, such as molecules of water, or silicon with under four anions."], "against_photoemission": "This very pair wasn't compared. In the check's ZrO₂ on monolayer MoS₂, the barrier for holes is 1.51 eV below one group's measured value. In the check's ZrO₂ on multilayer MoS₂, the barrier for holes is 0.23 eV above one group's measured value. Those two groups' measurements conflict by about 1.7 eV, once the calculated change with thickness is allowed for. This design may miss by another amount.", "this_stack": {"electron_barrier_ev": 1.694, "hole_barrier_ev": 1.918, "r2scan_gap_at_one_k_point_ev": 2.142}, "mean_of_all_stacks": {"electron_barrier_ev": 1.782, "hole_barrier_ev": 1.828, "percent_with_a_gap": 100.0}, "partly_crystallised": false, "strongest_bragg_peak_of_the_cations": 0.21, "closest_pair_across_without_hydrogen": {"atoms": "S–O", "angstrom": 2.93}, "hydrogens_on_no_anion": 0, "oxygens_with_two_or_more_hydrogens": 0, "silicons_with_under_four_anions": 0, "quench_ps": 14.1, "structure_from_learned_potential": {"lattice_angstrom": [[11.0, 0.0, 0.0], [-5.5, 9.526, 0.0], [0.0, 0.0, 25.046]], "sites_fractional": [["Mo", 0.1761, 0.6521, 0.0602], ["S", 0.8434, 0.3197, 0.9993], ["S", 0.8428, 0.3195, 0.1234], ["Mo", 0.3436, 0.9859, 0.0609], ["S", 0.0087, 0.6526, 0.9988], ["S", 0.0109, 0.6531, 0.123], ["Mo", 0.1765, 0.1516, 0.0623], ["S", 0.8435, 0.8189, 0.9993], ["S", 0.8433, 0.8189, 0.1233], ["Mo", 0.3434, 0.485, 0.0615], ["S", 0.0117, 0.1528, 0.0002], ["S", 0.0092, 0.1524, 0.1238], ["Mo", 0.5106, 0.8189, 0.0599], ["S", 0.1761, 0.4842, 0.999], ["S", 0.1765, 0.4868, 0.1231], ["Mo", 0.511, 0.3191, 0.062], ["S", 0.1759, 0.9863, 0.9996], ["S", 0.1767, 0.9847, 0.1236], ["Mo", 0.6771, 0.6519, 0.0612], ["S", 0.3434, 0.3167, 0.0007], ["S", 0.3437, 0.3194, 0.1239], ["Mo", 0.8434, 0.9855, 0.0614], ["S", 0.5106, 0.6509, 0.9988], ["S", 0.5105, 0.6535, 0.1228], ["Mo", 0.6768, 0.153, 0.0611], ["S", 0.3432, 0.8195, 0.9979], ["S", 0.3445, 0.8176, 0.1212], ["Mo", 0.8432, 0.486, 0.0613], ["S", 0.5108, 0.1537, 0.9993], ["S", 0.5101, 0.1517, 0.1235], ["Mo", 0.0098, 0.819, 0.0613], ["S", 0.6764, 0.4851, 0.9995], ["S", 0.6776, 0.4868, 0.1236], ["Mo", 0.0093, 0.3188, 0.0615], ["S", 0.6781, 0.9874, 0.9987], ["S", 0.6754, 0.9854, 0.1227], ["Zr", 0.9362, 0.5625, 0.3612], ["O", 0.2365, 0.5631, 0.6584], ["O", 0.4877, 0.5785, 0.775], ["Zr", 0.311, 0.4063, 0.8128], ["O", 0.203, 0.5548, 0.5005], ["Zr", 0.3748, 0.7037, 0.4531], ["Zr", 0.5714, 0.4713, 0.7294], ["O", 0.0995, 0.8292, 0.5511], ["O", 0.504, 0.8688, 0.5116], ["O", 0.5136, 0.8801, 0.288], ["O", 0.8883, 0.0631, 0.7474], ["Zr", 0.8792, 0.8657, 0.4032], ["O", 0.2707, 0.133, 0.6852], ["Zr", 0.8215, 0.1335, 0.814], ["O", 0.406, 0.5832, 0.3998], ["O", 0.7517, 0.8671, 0.6179], ["O", 0.0208, 0.493, 0.5786], ["O", 0.7308, 0.4995, 0.3472], ["O", 0.0579, 0.0277, 0.56], ["O", 0.0069, 0.4175, 0.364], ["O", 0.3058, 0.87, 0.2263], ["O", 0.7606, 0.5152, 0.7585], ["Zr", 0.3634, 0.9327, 0.5481], ["O", 0.6259, 0.2534, 0.6109], ["O", 0.0444, 0.0429, 0.3818], ["O", 0.1938, 0.3543, 0.7363], ["Zr", 0.4805, 0.1578, 0.7897], ["Zr", 0.2263, 0.885, 0.4002], ["O", 0.5732, 0.2776, 0.7172], ["O", 0.5383, 0.3625, 0.5362], ["O", 0.6832, 0.3574, 0.4409], ["O", 0.7563, 0.1912, 0.6869], ["O", 0.3575, 0.1065, 0.3924], ["Zr", 0.3986, 0.7813, 0.6621], ["O", 0.7747, 0.0028, 0.5204], ["O", 0.9925, 0.6124, 0.2886], ["O", 0.0136, 0.7697, 0.3883], ["O", 0.8488, 0.1189, 0.3223], ["Si", 0.0663, 0.931, 0.5114], ["O", 0.6734, 0.6475, 0.4313], ["O", 0.054, 0.669, 0.7604], ["Zr", 0.2343, 0.8618, 0.7537], ["O", 0.7764, 0.3568, 0.5353], ["O", 0.9449, 0.4581, 0.6837], ["O", 0.2725, 0.7352, 0.5789], ["O", 0.0825, 0.9286, 0.7445], ["O", 0.3126, 0.9935, 0.8177], ["Zr", 0.0875, 0.6381, 0.5232], ["O", 0.4464, 0.0163, 0.731], ["O", 0.0056, 0.0528, 0.6624], ["O", 0.4907, 0.9677, 0.6187], ["O", 0.6575, 0.9417, 0.8189], ["O", 0.1791, 0.317, 0.3678], ["Zr", 0.1214, 0.9572, 0.6348], ["O", 0.8548, 0.2518, 0.4599], ["Zr", 0.6316, 0.8019, 0.5497], ["Zr", 0.4495, 0.1118, 0.6602], ["O", 0.8129, 0.7908, 0.8011], ["Zr", 0.1343, 0.5173, 0.7308], ["O", 0.7987, 0.0024, 0.4157], ["Zr", 0.6653, 0.9595, 0.3426], ["O", 0.6055, 0.8748, 0.7031], ["O", 0.2963, 0.8891, 0.3288], ["O", 0.5873, 0.4813, 0.6516], ["O", 0.311, 0.7248, 0.7387], ["O", 0.5569, 0.2356, 0.2937], ["O", 0.6954, 0.6576, 0.5504], ["Zr", 0.0011, 0.1701, 0.5367], ["Zr", 0.1145, 0.1401, 0.7307], ["O", 0.5287, 0.8725, 0.4119], ["O", 0.2436, 0.8778, 0.6694], ["O", 0.5442, 0.1201, 0.5143], ["O", 0.7108, 0.698, 0.7107], ["O", 0.2077, 0.5225, 0.8127], ["O", 0.3264, 0.3381, 0.4795], ["Zr", 0.5909, 0.5772, 0.3586], ["O", 0.0582, 0.1923, 0.4623], ["O", 0.6806, 0.2121, 0.8076], ["O", 0.4731, 0.3794, 0.396], ["O", 0.9461, 0.5364, 0.4614], ["Zr", 0.9034, 0.7347, 0.7461], ["Zr", 0.7381, 0.6736, 0.6288], ["O", 0.4562, 0.6138, 0.5119], ["Zr", 0.659, 0.0367, 0.4626], ["Zr", 0.7995, 0.0319, 0.6708], ["O", 0.6429, 0.1241, 0.3868], ["O", 0.9395, 0.7582, 0.6551], ["O", 0.1478, 0.1846, 0.815], ["Zr", 0.2404, 0.5255, 0.3481], ["O", 0.2217, 0.6724, 0.3939], ["O", 0.9042, 0.1599, 0.8843], ["O", 0.4795, 0.6902, 0.6108], ["Si", 0.3463, 0.8212, 0.2821], ["Zr", 0.5257, 0.4839, 0.4799], ["O", 0.4331, 0.3171, 0.7883], ["O", 0.1928, 0.0145, 0.4696], ["O", 0.4247, 0.5319, 0.3029], ["Zr", 0.2757, 0.5356, 0.5758], ["Zr", 0.6423, 0.7902, 0.7721], ["O", 0.8777, 0.1772, 0.6025], ["Zr", 0.7933, 0.3499, 0.7411], ["Zr", 0.8521, 0.3361, 0.6174], ["Si", 0.8198, 0.3765, 0.4705], ["O", 0.9192, 0.8511, 0.4814], ["Zr", 0.9659, 0.2098, 0.3867], ["Zr", 0.5621, 0.2518, 0.3718], ["O", 0.947, 0.3394, 0.7771], ["O", 0.2639, 0.8199, 0.4758], ["O", 0.3632, 0.4388, 0.8864], ["Si", 0.6035, 0.2673, 0.5471], ["Zr", 0.2458, 0.2097, 0.4199], ["O", 0.2611, 0.6498, 0.2837], ["O", 0.7188, 0.7946, 0.3429], ["O", 0.3207, 0.0636, 0.5917], ["O", 0.1612, 0.3314, 0.5741], ["H", 0.4359, 0.5765, 0.2687], ["H", 0.6282, 0.2878, 0.2677], ["H", 0.0787, 0.6255, 0.2726], ["H", 0.3194, 0.9633, 0.2286], ["H", 0.3758, 0.4446, 0.9242], ["H", 0.8774, 0.0974, 0.9143], ["H", 0.144, 0.1197, 0.8416], ["H", 0.2267, 0.5957, 0.8378]]}, "structure_after_r2scan": {"lattice_angstrom": [[11.0, 0.0, 0.0], [-5.5, 9.526, 0.0], [0.0, 0.0, 25.046]], "sites_fractional": [["Mo", 0.1846, 0.6097, 0.064], ["S", 0.8503, 0.2763, 0.0022], ["S", 0.8507, 0.2758, 0.1269], ["Mo", 0.3508, 0.942, 0.0641], ["S", 0.0172, 0.6091, 0.0019], ["S", 0.0186, 0.6101, 0.1268], ["Mo", 0.1843, 0.1093, 0.0639], ["S", 0.8505, 0.7755, 0.0019], ["S", 0.8507, 0.7759, 0.1266], ["Mo", 0.3511, 0.4422, 0.0641], ["S", 0.017, 0.1091, 0.0019], ["S", 0.0174, 0.1089, 0.1265], ["Mo", 0.5176, 0.7756, 0.0637], ["S", 0.1835, 0.4419, 0.0022], ["S", 0.1844, 0.4427, 0.1265], ["Mo", 0.5176, 0.2756, 0.0644], ["S", 0.1841, 0.9422, 0.0017], ["S", 0.1839, 0.9431, 0.1259], ["Mo", 0.6842, 0.609, 0.0643], ["S", 0.3517, 0.2756, 0.0019], ["S", 0.3506, 0.2755, 0.1266], ["Mo", 0.8504, 0.9422, 0.0642], ["S", 0.5179, 0.6088, 0.0017], ["S", 0.5172, 0.6093, 0.1265], ["Mo", 0.6841, 0.1092, 0.0644], ["S", 0.3509, 0.7758, 0.0013], ["S", 0.3517, 0.7753, 0.126], ["Mo", 0.8511, 0.4428, 0.0646], ["S", 0.5177, 0.1092, 0.002], ["S", 0.5169, 0.1083, 0.1268], ["Mo", 0.0173, 0.7759, 0.0642], ["S", 0.6845, 0.4423, 0.0022], ["S", 0.6841, 0.4425, 0.1269], ["Mo", 0.0168, 0.2755, 0.0644], ["S", 0.6845, 0.9432, 0.0017], ["S", 0.6837, 0.9419, 0.1265], ["Zr", 0.9359, 0.5821, 0.3612], ["O", 0.2417, 0.5721, 0.6568], ["O", 0.489, 0.5855, 0.7787], ["Zr", 0.3067, 0.4103, 0.8126], ["O", 0.206, 0.5694, 0.4988], ["Zr", 0.3767, 0.7202, 0.4518], ["Zr", 0.5692, 0.4778, 0.7306], ["O", 0.0899, 0.8348, 0.5491], ["O", 0.5078, 0.8822, 0.5109], ["O", 0.5107, 0.8997, 0.2876], ["O", 0.8899, 0.0764, 0.7457], ["Zr", 0.8772, 0.8841, 0.4026], ["O", 0.2704, 0.1427, 0.6842], ["Zr", 0.8276, 0.1441, 0.8145], ["O", 0.4052, 0.6035, 0.3965], ["O", 0.7521, 0.8798, 0.6143], ["O", 0.0176, 0.5021, 0.5765], ["O", 0.7301, 0.5167, 0.3496], ["O", 0.0609, 0.0409, 0.5596], ["O", 0.0063, 0.4374, 0.3627], ["O", 0.3089, 0.893, 0.2244], ["O", 0.761, 0.5226, 0.7575], ["Zr", 0.3674, 0.9433, 0.5484], ["O", 0.6227, 0.2618, 0.6113], ["O", 0.0391, 0.0638, 0.3809], ["O", 0.1949, 0.3625, 0.7367], ["Zr", 0.4811, 0.1652, 0.7906], ["Zr", 0.2267, 0.9019, 0.4006], ["O", 0.5712, 0.285, 0.7184], ["O", 0.5284, 0.3718, 0.5394], ["O", 0.6696, 0.3774, 0.4448], ["O", 0.7557, 0.2009, 0.6855], ["O", 0.3548, 0.1243, 0.3931], ["Zr", 0.4024, 0.7898, 0.6607], ["O", 0.7764, 0.0229, 0.5188], ["O", 0.9901, 0.6333, 0.2884], ["O", 0.0124, 0.7891, 0.3891], ["O", 0.8468, 0.1384, 0.3215], ["Si", 0.0587, 0.9397, 0.5107], ["O", 0.6684, 0.6666, 0.4309], ["O", 0.054, 0.6769, 0.7582], ["Zr", 0.2333, 0.8706, 0.7521], ["O", 0.7714, 0.3729, 0.5357], ["O", 0.9453, 0.4675, 0.6826], ["O", 0.2739, 0.7442, 0.5781], ["O", 0.0811, 0.9349, 0.7394], ["O", 0.3077, 0.0023, 0.8163], ["Zr", 0.0875, 0.6484, 0.5224], ["O", 0.4442, 0.0253, 0.7306], ["O", 0.0031, 0.0594, 0.6606], ["O", 0.4912, 0.9779, 0.6191], ["O", 0.6644, 0.952, 0.8187], ["O", 0.1776, 0.3368, 0.3678], ["Zr", 0.1166, 0.9609, 0.6343], ["O", 0.8445, 0.2708, 0.4568], ["Zr", 0.643, 0.8172, 0.5444], ["Zr", 0.4467, 0.1215, 0.6602], ["O", 0.8168, 0.8009, 0.7984], ["Zr", 0.1361, 0.528, 0.729], ["O", 0.7945, 0.0209, 0.4145], ["Zr", 0.6632, 0.9789, 0.3416], ["O", 0.6073, 0.883, 0.7025], ["O", 0.2898, 0.9064, 0.3272], ["O", 0.578, 0.4854, 0.6523], ["O", 0.3119, 0.7346, 0.7368], ["O", 0.5454, 0.2592, 0.2936], ["O", 0.6942, 0.6625, 0.549], ["Zr", 0.0047, 0.1839, 0.5374], ["Zr", 0.1127, 0.1479, 0.7286], ["O", 0.5245, 0.8934, 0.4105], ["O", 0.2412, 0.8853, 0.6681], ["O", 0.5425, 0.1338, 0.5146], ["O", 0.7037, 0.702, 0.7107], ["O", 0.2098, 0.5338, 0.8106], ["O", 0.3265, 0.3518, 0.4794], ["Zr", 0.5863, 0.5963, 0.3583], ["O", 0.0548, 0.2126, 0.4621], ["O", 0.6832, 0.2181, 0.8066], ["O", 0.4693, 0.3983, 0.3948], ["O", 0.9412, 0.5518, 0.4607], ["Zr", 0.9018, 0.74, 0.7426], ["Zr", 0.7225, 0.6777, 0.628], ["O", 0.4602, 0.6289, 0.5088], ["Zr", 0.6577, 0.0547, 0.4618], ["Zr", 0.7981, 0.041, 0.6692], ["O", 0.6391, 0.1445, 0.3854], ["O", 0.9289, 0.7633, 0.6534], ["O", 0.1497, 0.1846, 0.8126], ["Zr", 0.2377, 0.544, 0.346], ["O", 0.2203, 0.6905, 0.3932], ["O", 0.9177, 0.1795, 0.8835], ["O", 0.4874, 0.7014, 0.6087], ["Si", 0.3436, 0.8409, 0.2809], ["Zr", 0.5279, 0.4921, 0.4794], ["O", 0.4363, 0.3267, 0.7912], ["O", 0.1805, 0.0213, 0.4668], ["O", 0.422, 0.5475, 0.3008], ["Zr", 0.2844, 0.5496, 0.5732], ["Zr", 0.6426, 0.7971, 0.7725], ["O", 0.8803, 0.1903, 0.6021], ["Zr", 0.7934, 0.3568, 0.7406], ["Zr", 0.8507, 0.347, 0.6165], ["Si", 0.811, 0.3945, 0.4706], ["O", 0.9079, 0.8706, 0.4824], ["Zr", 0.9633, 0.2297, 0.3859], ["Zr", 0.5579, 0.2709, 0.3714], ["O", 0.9488, 0.3487, 0.7758], ["O", 0.2667, 0.8362, 0.4759], ["O", 0.328, 0.4302, 0.8891], ["Si", 0.5983, 0.28, 0.5481], ["Zr", 0.2409, 0.2262, 0.4192], ["O", 0.2586, 0.6692, 0.2822], ["O", 0.7174, 0.8138, 0.3425], ["O", 0.3183, 0.069, 0.5911], ["O", 0.1642, 0.3461, 0.5733], ["H", 0.4322, 0.5865, 0.2657], ["H", 0.6028, 0.3106, 0.2639], ["H", 0.0739, 0.6441, 0.2711], ["H", 0.2919, 0.9698, 0.2303], ["H", 0.2805, 0.4284, 0.9217], ["H", 0.9388, 0.1369, 0.913], ["H", 0.1568, 0.1182, 0.8358], ["H", 0.2363, 0.613, 0.8336]]}, "definitions": "The barrier for holes is the channel's valence edge less the insulator's, and that for electrons is the insulator's conduction edge less the channel's. By our own rule, the glass's valence edge passes over one filled level for every 20 anions, which in oxides usually puts it 0.2 to 0.7 eV under the highest, and with nitrogen can put it further. Its conduction edge passes over up to as many empty levels that are spread over fewer than ten atoms.", "run_times": ["r²SCAN and HSE06 on the channel in our DFT code, 2 runs (3 to 12 atoms): 8 to 30 s each on 16 vCPUs (AMD EPYC, Intel Xeon).", "melt, quench and vibrations of the glass with PET-MAD, 6 runs (99 atoms): 1,009 to 1,249 s each on 4 vCPUs (Intel Xeon).", "r²SCAN relaxation of the glass in our DFT code, 6 runs (99 atoms): 98 to 351 s each on 16 vCPUs (AMD EPYC, Intel Xeon).", "levels of the glass in our DFT code, once with HSE06 and twice with dielectric-dependent PBE0, 6 runs (99 atoms): 183 to 368 s each on 16 vCPUs (AMD EPYC).", "melt and quench of the film with PET-MAD, 16 runs (123 atoms): 1,449 to 3,021 s each on 4 vCPUs (AMD EPYC).", "relaxation of the sheet on the film with PET-MAD and D3, 16 runs (159 atoms): 525 to 698 s each on 4 vCPUs (AMD EPYC).", "r²SCAN+rVV10 relaxation of the stack in our DFT code, 16 runs (159 atoms): 65 to 202 s each on 16 vCPUs (AMD EPYC, Intel Xeon)."]}